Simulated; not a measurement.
{"formula": "RbYMgTe3", "space_group": "Cmcm", "property": "orbital make-up of the electronic states", "method": {"name": "r²SCAN+rVV10, with Löwdin's projections of the states", "program": "our DFT code", "known_error": "In our tests on 61 crystals, our DFT code and VASP agreed within 0.05 eV on a centre and 1 point on a share nine times in ten, but another choice of orbitals often changes a share by 10 to 60% of itself, and typically moves a centre by 0.1 eV, or by 0.3 for an early metal's d and 0.7 for a metal's p."}, "notes": ["Our DFT code projects the states on free atoms' orbitals, made orthogonal by Löwdin's method, and our own script averages over energy, so counts and shares are approximate.", "A shell's centre is the mean energy of the middle 80% of its filled states, over all its element's atoms, and its marks are the means around their 10% and 90% points. Its count includes its share of the bonds, so a formally empty shell has one too.", "Energies are from the valence-band top, and states are counted down to −17 eV. A shell may have gaps between its marks, so its centre is a mean and needn't be a level. Weight in a distant band can pull a mark far out, and the centre too.", "The shares of the highest filled and the lowest empty state are means over any states that are degenerate with them. Those within 0.3 eV can differ, since a flatter band nearby can outweigh that state.", "The rest of the states lies in shells that aren't named, such as most elements' outer s, or in no orbital, as between the atoms. Most metals' empty p shells aren't projected on, so their neighbours' counts and shares take in part of that weight.", "The d shell of Y is wide enough to take in part of the neighbours' states, so its weight in the filled states can be too high.", "These states are calculated without spin–orbit coupling, which would split Rb 4p and Te 5p.", "The remaining notes are on the crystal's structure and ground state.", "The gap in r²SCAN+rVV10 is typically 20 to 30% too narrow, by our tests.", "With spin–orbit coupling a gap in r²SCAN+rVV10 is usually too narrow, so it needn't be nearer the real one than the gap without."], "values": {"filled_shells": {"Rb 4p": {"electrons_per_atom": 6.0, "centre_eV": -10.96, "lower_mark_eV": -11.2, "upper_mark_eV": -10.6}, "Y 4d": {"electrons_per_atom": 1.8, "centre_eV": null, "lower_mark_eV": null, "upper_mark_eV": -1.0}, "Te 5s": {"electrons_per_atom": 1.8, "centre_eV": -10.09, "lower_mark_eV": -10.9, "upper_mark_eV": -8.9}, "Te 5p": {"electrons_per_atom": 5.0, "centre_eV": -1.64, "lower_mark_eV": -3.1, "upper_mark_eV": -0.6}}, "shares_within_0.3_eV_of_the_valence_band_top_percent": {"Te 5p": 95, "Y 4d": 2, "the rest": 3}, "shares_within_0.3_eV_of_the_conduction_band_bottom_percent": {"Y 4d": 81, "Te 5p": 5, "the rest": 13}, "shares_of_the_highest_filled_state_percent": {"Te 5p": 98, "the rest": 2}, "shares_of_the_lowest_empty_state_percent": {"Y 4d": 73, "Te 5p": 5, "Te 5s": 1, "the rest": 21}}, "structure": {"cell": {"a": 4.492, "b": 15.985, "c": 11.787}, "sites": [["Rb", "4c", 0, 0.2526, 0.25], ["Y", "4a", 0, 0, 0], ["Mg", "4c", 0, 0.5376, 0.25], ["Te", "4c", 0, 0.933, 0.25], ["Te", "8f", 0, 0.3713, 0.5525]], "relaxed_in": "r²SCAN+rVV10", "starting_structure": "a calculated one from the Alexandria database"}, "ground_state": {"method": "r²SCAN+rVV10", "program": "our DFT code", "energy_above_hull_meV_per_atom": 9, "magnetic_order": "none"}, "notes_on_the_results": {"notes": ["Part of Y 4d lies far down, among the s bands, which pull its lower mark down to −8.5 eV, and can pull its centre too, which comes out at −2.35 eV, so neither is given as a value.", "The highest energy at which Rb 4p holds most of the states is −10.77 eV, with no empty range between that and the next filled states."]}, "run_times": {"this_property": ["Our DFT code, r²SCAN+rVV10 single point with density of states (12 atoms, 108 k-points, 845-point k-mesh for the density of states): 38 s on 16 vCPUs (AMD EPYC)."]}}